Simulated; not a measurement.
{"formula": "Mg4Te3S", "space_group": "Pmn2_1", "property": "orbital make-up of the electronic states", "method": {"name": "r²SCAN+rVV10, with Löwdin's projections of the states", "program": "our DFT code", "known_error": "In our tests on 61 crystals, our DFT code and VASP agreed within 0.05 eV on a centre and 1 point on a share nine times in ten, but another choice of orbitals often changes a share by 10 to 60% of itself, and typically moves a centre by 0.1 eV, or by 0.3 for an early metal's d and 0.7 for a metal's p."}, "notes": ["Our DFT code projects the states on free atoms' orbitals, made orthogonal by Löwdin's method, and our own script averages over energy, so counts and shares are approximate.", "A shell's centre is the mean energy of the middle 80% of its filled states, over all its element's atoms, and its marks are the means around their 10% and 90% points. Its count includes its share of the bonds, so a formally empty shell has one too.", "Energies are from the valence-band top, and states are counted down to −17 eV. A shell may have gaps between its marks, so its centre is a mean and needn't be a level. Weight in a distant band can pull a mark far out, and the centre too.", "The shares of the highest filled and the lowest empty state are means over any states that are degenerate with them. Those within 0.3 eV can differ, since a flatter band nearby can outweigh that state.", "These states are calculated without spin–orbit coupling, which would split Te 5p.", "The remaining notes are on the crystal's structure and ground state.", "The gap in r²SCAN+rVV10 is typically 20 to 30% too narrow, by our tests.", "With spin–orbit coupling a gap in r²SCAN+rVV10 is usually too narrow, so it needn't be nearer the real one than the gap without."], "caution": "Some of these results are doubtful; see the notes after them.", "structure": {"cell": {"a": 8.837, "b": 7.648, "c": 7.172}, "sites": [["Mg", "2a", 0, 0.1335, 0], ["Mg", "2a", 0, 0.8259, 0.4546], ["Mg", "4b", 0.2308, 0.6783, 0.0009], ["Te", "2a", 0, 0.1581, 0.6114], ["Te", "4b", 0.2481, 0.3301, 0.1127], ["S", "2a", 0, 0.8285, 0.1112]], "relaxed_in": "r²SCAN+rVV10", "starting_structure": "a calculated one from the Alexandria database"}, "values": {"filled_shells": {"Te 5s": {"electrons_per_atom": 1.9, "centre_eV": -9.81, "lower_mark_eV": -10.1, "upper_mark_eV": -9.2}, "Te 5p": {"electrons_per_atom": 5.4, "centre_eV": -1.28, "lower_mark_eV": -2.9, "upper_mark_eV": -0.3}, "S 3p": {"electrons_per_atom": 5.4, "centre_eV": -2.52, "lower_mark_eV": -3.3, "upper_mark_eV": -1.2}}, "shares_within_0.3_eV_of_the_valence_band_top_percent": {"Te 5p": 93, "S 3p": 4, "the rest": 3}, "shares_within_0.3_eV_of_the_conduction_band_bottom_percent": {"Te 5s": 18, "Te 5p": 4, "S 3p": 1, "the rest": 77}, "shares_of_the_highest_filled_state_percent": {"Te 5p": 93, "S 3p": 4, "the rest": 2}, "shares_of_the_lowest_empty_state_percent": {"Te 5s": 21, "the rest": 79}}, "ground_state": {"method": "r²SCAN+rVV10", "program": "our DFT code", "energy_above_hull_meV_per_atom": 28, "magnetic_order": "none"}, "notes_on_the_results": {"notes": ["The rest of the states lies in shells that aren't named, such as most elements' outer s, or in no orbital, as between the atoms. At the conduction-band bottom it is so large that the named shells are a poor description. Most metals' empty p shells aren't projected on, so their neighbours' counts and shares take in part of that weight.", "The remaining notes are on the crystal's structure and ground state.", "Learned potentials relaxed some other structures of this formula and put them higher, and DFT didn't calculate them, so one may still be lower."]}, "run_times": {"this_property": ["Our DFT code, r²SCAN+rVV10 single point with density of states (16 atoms, 48 k-points, 448-point k-mesh for the density of states): 60 s on 16 vCPUs (AMD EPYC)."]}}